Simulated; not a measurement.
{"material": "Hf0.5Zr0.5O2 with Cr on 18.8% of the cation sites and compensating vacancies on 4.69% of the O sites, stress-free", "series": ["Hf0.5Zr0.5O2 with 6 X on cation sites and 3 anion vacancies, in a cell of 32 formula units, stress-free: the element X changes", "Hf0.5Zr0.5O2 with 2n Cr on cation sites and n anion vacancies, in a cell of 32 formula units, stress-free: the number n changes", "Fluorite oxides with 6 Cr on cation sites and 3 anion vacancies, in a cell of 32 formula units, stress-free: the host changes"], "method": "Plane-wave PAW DFT in our DFT code, with static nuclei, in a neutral periodic cell of 32 formula units, Hf13Zr13Cr6O61. Structures were searched with the learned potential PET-MAD, which also proposed the steps, and relaxed on r²SCAN+rVV10's forces at the k-point (¼, ¼, ¼). Values in r²SCAN, PBEsol and LDA are each relaxed again in that functional, on its own lattice, and HSE06's are single points on the r²SCAN+rVV10 structures. Energies, gaps and charges are taken on four k-points that include Γ, after a search for lower electronic states, which also tries spin in the main method, and in the others if the gap is narrow. A gap is between the last filled and the first empty level there, a defect's included. The smooth cutoff is centred at 570 eV, or 510 eV in HSE06. The cell's edges are free and its angles held. The polar phase's long axis is a, its polar and spacer layers alternate along b, and its polar axis is c. Space groups are those of the pure oxides. The starting state was tested for a plateau by relaxing its atoms further, towards 0.001 eV/Å, and then its cell if they moved, and any fall of over 0.5 meV per formula unit was kept. The reversed states and any minimum on a route weren't tested so. The cations are in one fixed quasi-random arrangement. The moments of Cr start high and parallel, and there is no Hubbard U. The search for lower states seldom changes that order, though opposed moments can lie lower, and by unlike amounts in different structures. Coordinations are Hoppe's effective ones, with their weighted bond lengths. The dopants' and vacancies' sites aren't searched again in the reversed state, so it can differ in energy. Uniform reversal is a climbing elastic band on which the rows of anions along c are held in step, as is the ions' net shift along a and b. The atoms are otherwise free. A barrier is its top over the starting state. That top wasn't tested for a second unstable direction, so a lower way may lie beside it. The polarisation is half the charge that a reversal moves along c, by Berry phases. Those phases, and the images' and the reversed state's energies, are at (¼, ¼, ¼). The steepest slope is the field along c at which the band's own path would run downhill throughout. Nothing is relaxed in a field, so it only estimates the intrinsic coercive field. Real films switch by nuclei and moving walls, at lower fields. The free path holds no atoms, and its barrier depends on the cell's size. It was searched with PET-MAD, on which its way between the saddles rests. The other methods have only the saddle that is highest in the main one.", "known_errors": ["The checks against measurements give mean differences, for r²SCAN+rVV10 unless another method is named. Our marks were set beforehand. A value's is in brackets, and changes between compositions or stresses have to be within 50% of their size, with 80% going the right way.", "The polarisation by the tetragonal route, against spontaneous ones inferred from Y-doped HfO2 films: 12% off on 3 values (mark 20%). This met our marks.", "That polarisation, against √3 times the remanent one of (111) HfO2 films with Ce, Y or Zr: 2.1 times as large on 5 values (mark 20%); the changes are 46% off; 2 of 2 go the right way. This missed our marks. A remanent value counts only the part of a film that is polar and switches.", "The steepest slope of a uniform reversal's energy against its polarisation, on the route where it's least, against the coercive fields along c of (111) HfO2 films with Ce, Y or Zr: 7.7 times as large on 5 values (mark 50%). This missed our marks. Films switch by nuclei and moving walls.", "Barriers have no measured values. Other dopants weren't checked, nor the effects of vacancies or strain.", "VASP's r²SCAN+rVV10 differs by 4% on 22 barriers (of 74 meV per formula unit on average).", "In undoped crystals, on 24 barriers (of 106 meV per formula unit on average), the differences from the RPA are 5% for r²SCAN+rVV10, 7% for r²SCAN, 5% for PBEsol, 9% for LDA and 12% for HSE06.", "The free path is searched twice, the second time harder, and the lower sound one is kept. ", "Our DFT code warns that the Berry phases' mesh is coarse, but 2×2×4 k-points changed 15 polarisations by 0.3% at most.", "Another quasi-random arrangement of the dopants changed 48 uniform barriers by 11% on average, and 37 meV per formula unit at most."], "doubts": ["Some of these results are doubtful; see the notes after them."], "starting_state": {"r²SCAN+rVV10": {"a_b_c_A": [5.187, 5.02, 5.042], "volume_per_cation_site_A3": 32.82, "by_element": {"Cr": {"coordination": 5.2, "bond_A": 1.983, "bader_charge_e": 1.87}, "Hf": {"coordination": 6.3, "bond_A": 2.113, "bader_charge_e": 2.71}, "Zr": {"coordination": 6.6, "bond_A": 2.133, "bader_charge_e": 2.68}, "O": {"coordination": 3.3, "bond_A": 2.099, "bader_charge_e": -1.33}}, "mean_anion_shifts_from_fluorite_A": {"tetragonal_along_a": 0.328, "polar_along_c": 0.194, "antipolar_along_c": 0.249}, "moment_muB": 18.0}, "gap_eV": {"r²SCAN+rVV10": 2.01, "HSE06": 3.89}}, "uniform_reversal": {"by the tetragonal structure": {"motion": "The threefold oxygens go back through their fluorite sites, and the same layers end polar.", "barrier_meV_per_formula_unit": null, "polarisation_uC_per_cm2": {"r²SCAN+rVV10": 38.4, "r²SCAN": 34.5, "PBEsol": 40.1, "LDA": 41.5}, "reversed_state's_energy_meV_per_formula_unit": {"r²SCAN+rVV10": 66.6, "r²SCAN": 66.3, "PBEsol": 54.2, "LDA": 62.5}, "no_field": "In r²SCAN+rVV10, r²SCAN, PBEsol and LDA the band takes another way, or is too irregular for one.", "r²SCAN+rVV10": {"tetragonal_minimum": "none, so the band may pass by other structures", "anions'_mean_travel_against_the_cations_A": 0.429, "effective_charge_of_an_anion_over_that_travel_e": -1.93, "images": {"charge_switched_uC_per_cm2": [0.0, 1.1, 2.3, 0.1, 3.9, 8.7, 14.1, 21.5, 23.1, 22.5, 24.5, 32.2, 40.0, 52.3, 60.7, 70.0, 76.8], "energy_meV_per_formula_unit": [0.0, 2.9, 14.0, 0.2, 4.1, 11.7, 15.6, 24.9, 18.8, 29.4, 82.0, 97.6, 77.3, 77.5, 75.6, 70.6, 66.6], "largest_force_left_eV_per_A": 1.93}}, "top": {"r²SCAN+rVV10": {"a_b_c_A": [5.115, 5.055, 5.039], "volume_per_cation_site_A3": 32.57, "by_element": {"Cr": {"coordination": 5.3, "bond_A": 1.988, "bader_charge_e": 1.85}, "Hf": {"coordination": 6.5, "bond_A": 2.129, "bader_charge_e": 2.72}, "Zr": {"coordination": 6.6, "bond_A": 2.14, "bader_charge_e": 2.68}, "O": {"coordination": 3.3, "bond_A": 2.103, "bader_charge_e": -1.33}}, "mean_anion_shifts_from_fluorite_A": {"tetragonal_along_a": 0.222, "polar_along_c": 0.01, "antipolar_along_c": -0.104}, "moment_muB": 18.0}, "gap_eV": {"r²SCAN+rVV10": 1.33, "HSE06": 3.21}}}, "with the layers changing roles": {"motion": "The spacer layers turn polar as the polar ones turn into spacers. Halfway is the Pbcn structure, or the tetragonal one where the antipolar shift vanishes.", "no_band_to_a_reversed_state": "In r²SCAN+rVV10 the reversed state relaxed to a structure nearer to the tetragonal phase. It ended 0.37 Å rms from the pure tetragonal phase, with 2 atoms over 0.7 Å from its sites, and 18% of the way to the monoclinic phase."}, "across the cation planes": {"motion": "The threefold oxygens go on through a plane of cations, by the Pbcm structure. That moves charge the opposite way to the other two routes.", "barrier_meV_per_formula_unit": {"r²SCAN+rVV10": 193.6, "r²SCAN": 198.8, "PBEsol": 192.0, "LDA": 185.4, "HSE06": 224.0}, "polarisation_uC_per_cm2": {"r²SCAN+rVV10": 80.7, "r²SCAN": 81.7, "PBEsol": 80.9}, "no_polarisation": {"LDA": "The gap falls under 0.15 eV on this route."}, "steepest_slope_as_a_field_there_and_back_MV_per_cm": {"r²SCAN": [17.7, 25.2], "PBEsol": [16.6, 27.0]}, "reversed_state's_energy_meV_per_formula_unit": {"r²SCAN+rVV10": 23.9, "r²SCAN": 24.6, "PBEsol": 20.7, "LDA": 20.3}, "no_field": "In r²SCAN+rVV10 the band takes another way, or is too irregular for one.", "r²SCAN+rVV10": {"anions'_mean_travel_against_the_cations_A": 0.849, "effective_charge_of_an_anion_over_that_travel_e": -2.04, "images": {"charge_switched_uC_per_cm2": [0.0, 6.4, 12.1, 24.4, 38.0, 54.2, 72.1, 93.5, 112.0, 129.4, 142.5, 153.9, 161.4], "energy_meV_per_formula_unit": [0.0, 7.3, 47.1, 62.7, 108.1, 154.8, 179.3, 193.4, 178.6, 139.0, 87.8, 37.4, 23.9], "largest_force_left_eV_per_A": 1.62}}, "top": {"r²SCAN+rVV10": {"a_b_c_A": [5.264, 4.995, 4.859], "volume_per_cation_site_A3": 31.95, "by_element": {"Cr": {"coordination": 5.1, "bond_A": 1.994, "bader_charge_e": 1.85}, "Hf": {"coordination": 6.3, "bond_A": 2.121, "bader_charge_e": 2.71}, "Zr": {"coordination": 6.1, "bond_A": 2.119, "bader_charge_e": 2.66}, "O": {"coordination": 3.1, "bond_A": 2.089, "bader_charge_e": -1.32}}, "mean_anion_shifts_from_fluorite_A": {"tetragonal_along_a": 0.346, "polar_along_c": 0.655, "antipolar_along_c": 0.661}, "moment_muB": 18.0}, "gap_eV": {"r²SCAN+rVV10": 1.46, "HSE06": 3.31}}}}, "lowest_free_path_found": {"search": "PET-MAD relaxed 8 paths, towards 2 reversed states. The one that was kept, by its r²SCAN+rVV10 top, began as the route across the cation planes, taken by single rows of oxygen. It has 8 high summits in PET-MAD, of which r²SCAN+rVV10 refined 1.", "barrier_meV_per_formula_unit": {"r²SCAN+rVV10": 83.7, "HSE06": 87.5}, "PET-MAD": {"deepest_well_on_the_way_under_both_polar_states_meV_per_formula_unit": 47}, "r²SCAN+rVV10": {"barrier_eV_per_cell": 2.68, "barrier_over_the_lowest_uniform_one": 0.43, "rows_of_oxygen_at_the_top": {"under a fifth of the way": 0, "on their way": 1, "over four fifths of the way": 7}}, "top": {"r²SCAN+rVV10": {"a_b_c_A": [5.216, 5.007, 5.034], "volume_per_cation_site_A3": 32.86, "by_element": {"Cr": {"coordination": 4.9, "bond_A": 1.964, "bader_charge_e": 1.84}, "Hf": {"coordination": 6.5, "bond_A": 2.119, "bader_charge_e": 2.72}, "Zr": {"coordination": 6.5, "bond_A": 2.132, "bader_charge_e": 2.67}, "O": {"coordination": 3.2, "bond_A": 2.093, "bader_charge_e": -1.33}}, "mean_anion_shifts_from_fluorite_A": {"tetragonal_along_a": 0.272, "polar_along_c": 1.013, "antipolar_along_c": 0.934}, "moment_muB": 18.0}, "gap_eV": {"r²SCAN+rVV10": 1.49, "HSE06": 3.28}}}, "changes": {"from": "Hf0.5Zr0.5O2, stress-free", "the barrier to uniform reversal across the cation planes, in meV per formula unit": {"r²SCAN+rVV10": 45.4, "r²SCAN": 37.0, "PBEsol": 39.6, "LDA": 37.1, "HSE06": 42.5, "methods_agree_on_the_sign": "yes"}, "the barrier on the lowest free path found, in meV per formula unit": {"r²SCAN+rVV10": 26.9, "methods_agree_on_the_sign": "yes among these, but there is no value in r²SCAN, PBEsol and LDA"}, "the polarisation that reverses by the tetragonal structure, in μC/cm²": {"r²SCAN+rVV10": -15.4, "r²SCAN": -17.5, "PBEsol": -14.4, "LDA": -15.2, "methods_agree_on_the_sign": "yes"}, "the polarisation that reverses across the cation planes, in μC/cm²": {"r²SCAN+rVV10": 13.4, "r²SCAN": 13.2, "PBEsol": 13.9, "methods_agree_on_the_sign": "yes among these, but there is no value in LDA"}}, "r²SCAN+rVV10_structure_at_the_top_across_the_cation_planes": {"cell_A": [[10.528, 0.0, 0.0], [0.0, 9.991, 0.0], [0.0, 0.0, 9.719]], "fractional_positions": {"Cr": "0.9993 0.0055 0.9869; 0.2613 0.4906 0.2699; 0.4763 0.1965 0.2145; 0.5093 0.4978 0.5063; 0.4847 0.7535 0.6566; 0.7507 0.4980 0.2106", "Hf": "0.0180 0.0176 0.4727; 0.9631 0.2565 0.7119; 0.0240 0.5089 0.4591; 0.9876 0.7364 0.2164; 0.2692 0.2317 0.4766; 0.2649 0.7419 0.4688; 0.4837 0.2476 0.7165; 0.5110 0.5274 0.9720; 0.4706 0.7432 0.2225; 0.7375 0.0123 0.7082; 0.7565 0.2383 0.9773; 0.7602 0.2571 0.4539; 0.7611 0.7317 0.9850", "Zr": "0.9927 0.2421 0.2128; 0.0169 0.5126 0.9624; 0.9865 0.7436 0.7120; 0.2260 0.0107 0.2041; 0.2393 0.9934 0.7152; 0.2872 0.2611 0.9742; 0.2380 0.5123 0.7252; 0.2594 0.7308 0.9809; 0.5153 0.0000 0.9577; 0.5216 0.0149 0.4660; 0.7344 0.0079 0.2225; 0.7309 0.5360 0.7079; 0.7829 0.7511 0.4628", "O": "0.1206 0.1560 0.0685; 0.1286 0.1510 0.3452; 0.1246 0.1592 0.6177; 0.0755 0.4191 0.2417; 0.2069 0.4237 0.4692; 0.0529 0.4321 0.7312; 0.1912 0.4288 0.9621; 0.1124 0.6532 0.0898; 0.1393 0.6473 0.3395; 0.1274 0.6473 0.5903; 0.1242 0.6588 0.8410; 0.0501 0.9291 0.2391; 0.1992 0.9310 0.4888; 0.0563 0.9289 0.7165; 0.1828 0.9249 0.9764; 0.3764 0.0958 0.0879; 0.3716 0.0993 0.3407; 0.3773 0.0977 0.5943; 0.3681 0.0995 0.8426; 0.3331 0.3213 0.2118; 0.4371 0.3249 0.5136; 0.2980 0.3199 0.7471; 0.4610 0.3344 0.9504; 0.3672 0.5895 0.1079; 0.4124 0.5837 0.3498; 0.3755 0.6022 0.5940; 0.3688 0.6031 0.8515; 0.2951 0.8238 0.2346; 0.4514 0.8201 0.4662; 0.3182 0.8200 0.7010; 0.4407 0.8208 0.0083; 0.6173 0.1388 0.0931; 0.6228 0.1565 0.3388; 0.6273 0.1573 0.5897; 0.6315 0.1505 0.8399; 0.6686 0.4324 0.4211; 0.5576 0.4365 0.7120; 0.6787 0.4181 0.0367; 0.6227 0.6464 0.1253; 0.6271 0.6557 0.5586; 0.6264 0.6510 0.8485; 0.5551 0.9234 0.2446; 0.7037 0.9360 0.4697; 0.5573 0.9245 0.7127; 0.6919 0.9177 0.9783; 0.8676 0.1009 0.0857; 0.8786 0.1054 0.3383; 0.8717 0.1075 0.5852; 0.8881 0.0991 0.8377; 0.8165 0.3257 0.2318; 0.9456 0.3285 0.4839; 0.7920 0.3426 0.6986; 0.9317 0.3296 0.9541; 0.8723 0.5916 0.0998; 0.8782 0.5974 0.3435; 0.8817 0.5997 0.5900; 0.8707 0.6116 0.8476; 0.7994 0.8164 0.2451; 0.9594 0.8254 0.4790; 0.8045 0.8241 0.7014; 0.9329 0.8306 0.9990"}}, "notes_on_the_results": {"doubts": ["A force of 0.93 eV/Å is left in the top of the route by the tetragonal structure, so its energy isn't given.", "In PBEsol, the top of the route by the tetragonal structure didn't settle, so it has no value there.", "In r²SCAN the band by the tetragonal structure doubles back, so its top isn't counted as this route's barrier.", "In PBEsol the band by the tetragonal structure doubles back, so its top isn't counted as this route's barrier.", "In the top of the route by the tetragonal structure our DFT code warned of lower_energy_magnetic_state.", "In images of the route across the cation planes, our DFT code warned of lower_energy_magnetic_state.", "r²SCAN+rVV10 found no saddle near the free path's top, which was only relaxed across PET-MAD's path, and wasn't relaxed in other functionals.", "The free path's top lies at 0.17 eV a cell in PET-MAD and 2.68 in r²SCAN+rVV10, where an atom has moved 0.45 Å from the path. So the search is a poor guide here, and it wasn't tested that this saddle still joins the two states."]}, "run_times": ["tighter r²SCAN+rVV10 relaxations of the phases in our DFT code, 13 runs (93 atoms): 155 to 798 s each on 8 vCPUs (AMD EPYC, Intel Xeon).", "one route's r²SCAN+rVV10 relaxations and elastic bands in our DFT code, with starts and steps from PET-MAD, 3 runs (93 atoms): 1,366 to 19,707 s each on 8 vCPUs (AMD EPYC).", "a search for paths with PET-MAD, and its r²SCAN+rVV10 saddles in our DFT code, 2 runs (93 atoms): 1,527 to 1,968 s each on 16 vCPUs (Intel Xeon).", "r²SCAN+rVV10 single points in our DFT code, with a search for lower electronic states and Bader charges (93 atoms): 7,953 s on 8 vCPUs (Intel Xeon).", "the phases, bands and saddle relaxed again in r²SCAN, in our DFT code, with steps from PET-MAD (93 atoms): 24,777 s on 8 vCPUs (AMD EPYC 9755).", "tighter r²SCAN relaxations of the phases in our DFT code (93 atoms): 656 s on 8 vCPUs (AMD EPYC 9755).", "r²SCAN single points in our DFT code, with a search for lower electronic states (93 atoms): 2,012 s on 8 vCPUs (AMD EPYC 9755).", "the phases, bands and saddle relaxed again in PBEsol, in our DFT code, with steps from PET-MAD (93 atoms): 45,824 s on 8 vCPUs (Intel Xeon).", "tighter PBEsol relaxations of the phases in our DFT code (93 atoms): 613 s on 8 vCPUs (Intel Xeon).", "PBEsol single points in our DFT code, with a search for lower electronic states (93 atoms): 1,535 s on 8 vCPUs (Intel Xeon).", "the phases, bands and saddle relaxed again in LDA, in our DFT code, with steps from PET-MAD (93 atoms): 21,629 s on 8 vCPUs (Intel Xeon).", "tighter LDA relaxations of the phases in our DFT code (93 atoms): 491 s on 8 vCPUs (Intel Xeon).", "LDA single points in our DFT code, with a search for lower electronic states (93 atoms): 3,852 s on 8 vCPUs (Intel Xeon).", "HSE06 single points in our DFT code, with a search for lower electronic states (93 atoms): 156 s on one H100.", "r²SCAN+rVV10 single points in our DFT code, with a search for lower electronic states and Berry phases (93 atoms): 4,140 s on 16 vCPUs (AMD EPYC).", "r²SCAN single points in our DFT code, with a search for lower electronic states and Berry phases (93 atoms): 5,152 s on 8 vCPUs (AMD EPYC 9755).", "PBEsol single points in our DFT code, with a search for lower electronic states and Berry phases (93 atoms): 4,504 s on 8 vCPUs (AMD EPYC 9755).", "LDA single points in our DFT code, with a search for lower electronic states and Berry phases (93 atoms): 3,915 s on 8 vCPUs (Intel Xeon).", "r²SCAN+rVV10 single points in our DFT code, with a search for lower electronic states, 2 runs (93 atoms): 403 to 411 s each on 16 vCPUs (AMD EPYC)."]}